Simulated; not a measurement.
{"formula": "Ba3LaIrO6", "space_group": "R-3c", "property": "Seebeck coefficient against doping and temperature", "of": {"carriers": "holes"}, "method": {"name": "Boltzmann equation at a constant relaxation time, on r²SCAN's bands with spin–orbit coupling", "program": "The DFT code and BoltzTraP2 26.3.1", "known_error": "In our only tests with gaps over 1 eV in r²SCAN, on three oxides and TiCoSb, whose gaps reach 2.2 eV, it fell short of all 14 measured coefficients, typically by a third."}, "notes": ["BoltzTraP2 interpolated the bands from 96 k-points that symmetry leaves distinct, and misses further points near the edges by about 1 meV.", "Each mass is that of one parabolic band with as many holes and the same conductivity or Seebeck coefficient.", "The values without an axis are for grains of all orientations side by side.", "While one sign of carrier conducts, the coefficient depends on how the relaxation time changes with energy, and not on its length. The second set of values has scattering in proportion to the density of states, which in doped crystals missed measurements by more, nearly always falling short, and sometimes had the wrong sign.", "The highest power factor is sought among the dopings of 10¹⁷ to 10²¹ per cm³ that give the coefficient the carriers' own sign, and leave the Fermi level within 0.5 eV of the gap.", "Doping only moves the Fermi level in the static crystal's bands, which is crude at 10²¹ per cm³. Phonon drag and polarons are left out, and whether the crystal can be so doped or so heated isn't calculated.", "The remaining notes are on the crystal's structure and ground state.", "In our tests on compounds of Rh, Ir, Pd, Pt or Au with oxygen or a halogen, the gap in r²SCAN was typically 30 to 50% narrower than HSE06's, which may itself be too wide.", "With spin–orbit coupling a gap in r²SCAN is usually too narrow, so it needn't be nearer the real one than the gap without."], "caution": "Some of these results are doubtful; see the notes after them.", "structure": {"cell": {"a": 10.362, "c": 11.957}, "sites": [["Ba", "18e", 0.3686, 0, 0.25], ["La", "6a", 0, 0, 0.25], ["Ir", "6b", 0, 0, 0], ["O", "36f", 0.0203, 0.174, 0.3932]], "relaxed_in": "r²SCAN", "starting_structure": "a guess, made by putting other elements into another crystal's structure, and relaxing or resizing it with learned potentials"}, "values": {"net_doping_per_cm3": [1e+18, 1e+19, 1e+20, 1e+21], "seebeck_coefficient_microvolt_per_K": {"300 K": [755, 557, 358, 153], "600 K": [780, 582, 383, 178], "900 K": [784, 593, 394, 190]}, "seebeck_coefficient_with_scattering_by_density_of_states_microvolt_per_K": {"300 K": [756, 558, 359, 154], "600 K": [781, 582, 384, 179], "900 K": [728, 595, 396, 192]}, "seebeck_coefficient_by_axis_microvolt_per_K": {"a": {"300 K": [752, 553, 354, 148], "600 K": [777, 578, 379, 175], "900 K": [787, 591, 392, 188]}, "c": {"300 K": [761, 563, 364, 160], "600 K": [785, 586, 388, 183], "900 K": [781, 596, 397, 192]}}, "conductivity_over_relaxation_time_1e18_per_ohm_m_s": {"300 K": [0.0025, 0.025, 0.25, 2.3], "600 K": [0.0017, 0.017, 0.16, 1.5], "900 K": [0.0012, 0.012, 0.12, 1.1]}, "conductivity_over_relaxation_time_by_axis_1e18_per_ohm_m_s": {"a": {"300 K": [0.0024, 0.024, 0.24, 2.1], "600 K": [0.0015, 0.015, 0.15, 1.3], "900 K": [0.0011, 0.011, 0.11, 0.96]}, "c": {"300 K": [0.0029, 0.029, 0.28, 2.6], "600 K": [0.002, 0.02, 0.2, 1.8], "900 K": [0.0014, 0.014, 0.14, 1.3]}}, "undoped_seebeck_coefficient_microvolt_per_K": {"900 K": -954}, "undoped_seebeck_coefficient_with_scattering_by_density_of_states_microvolt_per_K": {"900 K": -1005}, "undoped_seebeck_coefficient_by_axis_microvolt_per_K": {"a": {"900 K": -824}, "c": {"900 K": -999}}, "undoped_conductivity_over_relaxation_time_1e18_per_ohm_m_s": {"900 K": 0.00033}, "undoped_conductivity_over_relaxation_time_by_axis_1e18_per_ohm_m_s": {"a": {"900 K": 0.00013}, "c": {"900 K": 0.00074}}, "undoped_carriers_of_each_sign_per_cm3": {"900 K": 1.3e+16}, "fermi_level_below_the_valence_band_top_eV": {"300 K": [-0.19, -0.13, -0.07, 0.0], "600 K": [-0.41, -0.29, -0.17, -0.04], "900 K": [-0.64, -0.46, -0.28, -0.09]}, "conductivity_mass_in_electron_masses": {"300 K": [11, 11, 11, 12], "600 K": [17, 17, 17, 19], "900 K": [24, 24, 24, 26]}, "seebeck_mass_in_electron_masses": {"300 K": [7.6, 7.6, 7.5, 6.3], "600 K": [4.6, 4.6, 4.5, 4.0], "900 K": [3.3, 3.3, 3.3, 2.9]}, "highest_power_factor_over_relaxation_time_1e10_W_per_m_K2_s": {"300 K": 5.7, "600 K": 4.8, "900 K": 3.9}, "doping_at_that_power_factor_per_cm3": {"300 K": 7e+20, "600 K": 8e+20, "900 K": 9e+20}, "seebeck_coefficient_at_that_power_factor_microvolt_per_K": {"300 K": 192, "600 K": 199, "900 K": 204}, "gap_of_these_bands_eV": 1.76}, "ground_state": {"method": "r²SCAN", "program": "dft", "energy_above_hull_meV_per_atom": 0, "magnetic_order": "none"}, "notes_on_the_results": {"notes": ["The holes are so heavy that they may hop rather than move in bands, which the calculation assumes.", "The bands have a gap of 1.76 eV, against a gap of 1.88 eV without spin–orbit coupling. r²SCAN puts empty f bands too low and filled ones too high, so these results would be unreliable if the narrow f bands of La lay near a band edge, which this calculation doesn't tell.", "Within 0.3 eV of their top, the valence bands have maxima at the zone-boundary point k = (0.5, 0.5, 0) (one valley) and at the zone-boundary point k = (0, 1, 0.5) (one valley, 0.04 eV lower). Here k is in the reciprocal axes of the conventional cell. Valleys with a barrier of under 15 meV between them count as one.", "At 900 K and light doping, the undoped crystal's own electrons and holes shrink the second set's values, which then hang on the gap.", "The undoped values hang on the gap, and the coefficient above all on the assumption that electrons and holes have the same relaxation time. At 900 K they hold only for a perfect crystal, since a real one's defects can outnumber so few carriers. At 900 K the coefficient can be tens of μV/K off, since the sums count no state over 18 kT from the Fermi level. At 300 and 600 K the gap is too wide for the sums to give them."]}, "run_times": {"this_property": ["r²SCAN+SOC single point with band energies, 3 runs (22 atoms, 32 k-points): from 20 s (bands at 19 k-points) to 48 s (bands at 51 k-points) on 16 vCPUs (AMD EPYC), summing to 1.8 min.", "BoltzTraP2, band interpolation and Boltzmann transport (22 atoms, 13 bands, 96 irreducible k-points): 5 s on 4 vCPUs (Intel Xeon).", "BoltzTraP2, band interpolation and search for valleys (22 atoms, 13 bands, 96 irreducible k-points): 2 s on 4 vCPUs (Intel Xeon).", "Together these used 28 vCPU-minutes."]}}